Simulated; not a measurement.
{"formula": "Y2RhGeSi", "space_group": "C2/m", "property": "orbital make-up of the electronic states", "method": {"name": "r²SCAN, with Löwdin's projections of the states", "program": "our DFT code", "known_error": "In our tests on 61 crystals, our DFT code and VASP agreed within 0.05 eV on a centre and 1 point on a share nine times in ten, but another choice of orbitals often changes a share by 10 to 60% of itself, and typically moves a centre by 0.1 eV, or by 0.3 for an early metal's d and 0.7 for a metal's p."}, "notes": ["Our DFT code projects the states on free atoms' orbitals, made orthogonal by Löwdin's method, and our own script averages over energy, so counts and shares are approximate.", "A shell's centre is the mean energy of the middle 80% of its filled states, over all its element's atoms, and its marks are the means around their 10% and 90% points. Its count includes its share of the bonds, so a formally empty shell has one too.", "Energies are from the Fermi level, and states are counted down to −12 eV, or −17 for Y 4d, Ge 4s, Ge 4p and Si 3p. A shell may have gaps between its marks, so its centre is a mean and needn't be a level. Weight in a distant band can pull a mark far out, and the centre too.", "Densities of states are of both spins, and are converged to about 5%, except beside narrow peaks and in dips. Those at the Fermi level are averaged over about 0.1 eV, so beside a steep edge they take in its tail.", "The rest of the states lies in shells that aren't named, such as most elements' outer s, or in no orbital, as between the atoms. Most metals' empty p shells aren't projected on, so their neighbours' counts and shares take in part of that weight.", "The d shell of Y is wide enough to take in part of the neighbours' states, so its weight in the filled states and at the Fermi level can be too high."], "values": {"filled_shells": {"Y 4d": {"electrons_per_atom": 2.0, "centre_eV": -2.37, "lower_mark_eV": -6.9, "upper_mark_eV": -0.4}, "Rh 4d": {"electrons_per_atom": 8.4, "centre_eV": -2.66, "lower_mark_eV": -4.2, "upper_mark_eV": -1.1}, "Ge 4s": {"electrons_per_atom": 1.4, "centre_eV": -8.96, "lower_mark_eV": -10.3, "upper_mark_eV": -4.6}, "Ge 4p": {"electrons_per_atom": 2.9, "centre_eV": -3.04, "lower_mark_eV": -5.4, "upper_mark_eV": -0.6}, "Si 3p": {"electrons_per_atom": 3.1, "centre_eV": -2.75, "lower_mark_eV": -5.1, "upper_mark_eV": -1.0}}, "states_at_the_fermi_level_per_eV_per_atom": 0.41, "mean_states_per_eV_per_atom_in_ranges_from_the_fermi_level": {"−1.5 to 0 eV": 0.63, "−0.3 to 0 eV": 0.47, "0 to 0.3 eV": 0.36, "0 to 1.5 eV": 0.5}, "shares_at_the_fermi_level_percent": {"Y 4d": 49, "Rh 4d": 20, "Ge 4p": 16, "Si 3p": 7, "Ge 4s": 1, "the rest": 7}, "states_at_the_fermi_level_per_eV_per_atom_of_its_element": {"Y 4d": 0.5, "Rh 4d": 0.41, "Ge 4s": 0.016, "Ge 4p": 0.32, "Si 3p": 0.14}}, "structure": {"cell": {"a": 10.436, "b": 4.292, "c": 10.202, "beta": 117.36}, "sites": [["Y", "4i", 0.0097, 0, 0.3288], ["Y", "4i", 0.1893, 0, 0.1112], ["Rh", "4i", 0.2758, 0, 0.6623], ["Ge", "4i", 0.3539, 0, 0.4415], ["Si", "4i", 0.489, 0, 0.1146]], "relaxed_in": "r²SCAN", "starting_structure": "a calculated one from the Open Quantum Materials Database"}, "ground_state": {"method": "r²SCAN", "program": "our DFT code", "energy_above_hull_meV_per_atom": 89, "magnetic_order": "none"}, "notes_on_the_results": {"notes": ["Within 1.5 eV of the Fermi level the density of states, per eV and atom and averaged over about 0.1 eV, is highest (0.88) at +0.55 eV. It stays above half of that from +0.28 to +0.83 eV. Within 1.5 eV of the Fermi level it is lowest (0.28) at +1.10 eV."]}, "run_times": {"this_property": ["Our DFT code, r²SCAN single point with density of states (10 atoms, 9×9×9 k-mesh, 17×17×17 k-mesh for the density of states): 2.3 min on 16 vCPUs (Intel Xeon)."]}}